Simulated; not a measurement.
{"step": "N2H4* → 2 NH2*", "covered_by": "(MeCp)*, 3 in the cell, or 1.7 a nm²", "abbreviations": {"MeCp": "methylcyclopentadienyl, C6H7"}, "face": "Rh(211)", "about": "Part of a network of reactions for the thermal atomic layer deposition of Rh on itself. The slab was cut from the crystal at rev-vdW-DF2's lattice (a = 3.811 Å), and is 8.4 Å thick, with its lowest 50% of atoms held. It has (111) terraces three atoms wide, between (100) steps. In rev-vdW-DF2's tests of this slab with Cl, CO and an adatom, a finer k-mesh than the energies' moved an energy of adsorption by up to 0.02 eV (1.3%), a wider cell (where the site was the same) by 0.006 eV (0.4%), and more held layers by 0.03 eV (1.7%), where the percentages are of those energies' mean size. The clean slab has no moment in rev-vdW-DF2, but r²SCAN+rVV10 has a magnetic state that is 2 meV an atom lower, which isn't used.", "method": "Plane-wave PAW DFT in our DFT code. rev-vdW-DF2 made the structures and vibrations, from starts that learned potentials proposed, and r²SCAN+rVV10, optB88-vdW and RPBE are single points on those structures. optB88-vdW is close kin to rev-vdW-DF2, so their agreement shows little. RPBE has no dispersion, so it binds large fragments too weakly, to the slab and to each other. A star marks what is adsorbed. Energies are electronic, with no zero-point energy unless they say so. PET-MAD ran with D3 dispersion. The slab is Rh120, with its lowest 60 atoms held, in a cell of 1.78 nm² by 25 Å, with a dipole correction. Its k-mesh is 2×2 shifted for structures and 2×2 shifted for energies, which are extrapolated from a Gaussian smearing of 0.2 eV. Each energy had a search for lower electronic states. rev-vdW-DF2's also tested for a magnet, and the other methods have spin only where it found one. In a bond or a structure the slab's atoms are marked (s) and the layer's (l), and z is from the slab's highest atom under the layer alone. Atoms count as bonded within 1.22 times the sum of their covalent radii plus 0.1 Å, and hollows of different stacking aren't told apart. Wavenumbers are with the slab held still, so by the reduced mass the stretch of a bond to one of its atoms is too low, by up to about half where that atom is much the lighter. The layer is held still too, so the stretch of a heavy atom's bond to one of its light atoms can be several times too low. The layer's copies are spectators, and whatever the equation names is added to them. Every structure has that same count, which stay whole on the slab but are arranged anew, and its energy is taken against the layer alone, as its own search arranged it, which needn't be the lowest way. What is added can squeeze the spectators into the rest of a small cell, which can cost more than on a wide face at this coverage. Only a metal atom that is added, bare or in a complex, may bond to spectators, and not if one of its ligands is their like. Any other bond to one counts as another species, and so as another step. Whether such a layer would form, or last at a process's temperature, isn't tested here. Each reactant and product is at its lowest found, in a cell of its own with the whole layer.", "the_layer_alone_in_rev-vdW-DF2": {"copies_by_their_bonds": {"C to 1 Rh (×5)": 3}}, "search": "The learned potential PET-MAD began 18 scans and 40 guesses with the bonds half made, tried tops in 112 further arrangements of the spectators, and refined the lowest. DFT tried 3 of its lowest paths, and a lower one may exist. Moves between sites, of the spectators too, are taken to be faster than the step.", "known_errors": ["Against 15 barriers of small molecules on Ru, Rh, Ir and NiAl, derived from measurements (three are those of functionals that match molecular beams, one of them RPBE), the mean absolute error was 0.41 eV (46% of the mean size) in rev-vdW-DF2, 0.50 (55%) in r²SCAN+rVV10, 0.35 (39%) in optB88-vdW and 0.16 (18%) in RPBE. On average rev-vdW-DF2 put the 7 from the gas 0.56 eV (77%) too low, the 5 splittings on the surface 0.29 eV (31%) too low and the 3 recombinations 0.28 eV (22%) too high. In rev-vdW-DF2, 29 differences between them of over 0.2 eV (0.87 on average) were 58% off, and 86% had the right sign. So rev-vdW-DF2 missed our pass mark (0.2 eV and 25%, with differences under 50% off and 85% right in sign). RPBE met it. Trends between faces are barely tested. No measured case had a halogen, a precursor or a large ligand, or was on Mo or a silicide.", "That check is of clean faces. Among spectators only two values were checked, water's binding among O on Ru and CO's barrier to burning among O on Rh (with 0.44 of a layer, against the measured 0.5), and the mean absolute error was 0.18 eV (20% of the mean size) in rev-vdW-DF2, 0.33 (37%) in r²SCAN+rVV10, 0.18 (21%) in optB88-vdW and 0.27 (30%) in RPBE. These are too few for a pass.", "A lower arrangement may exist. A fragment that is no step's reactant has seldom had such a start.", "Of 161 random states and tops on covered faces, a search twice as long from another seed found one lower by over 0.1 eV for 29 (18%), by 1.12 eV at most, and only a higher one for 25. It found one for 1 of the 2 that had none.", "In 14 random cases with no spin in the narrower cells, VASP's r²SCAN+rVV10 gave the saddles' heights over their two ends within 0.008 eV of this program's on average (1.0% of their mean size), and 0.04 eV at worst."], "outcome": "The top is a saddle that was converged on DFT's forces, with a negative curvature along its mode. DFT relaxations from its two sides gave the structures before and after it. Those could stop at 0.05 eV/Å, so either may be a shelf and no true minimum.", "top_above_the_reactants_eV": {"covered": {"rev-vdW-DF2": 0.44, "r²SCAN+rVV10": 0.48, "optB88-vdW": 0.39, "RPBE": 0.59, "range": "0.20 eV, 42% of their mean size (0.09 eV without RPBE)"}, "clean": {"rev-vdW-DF2": 0.36, "r²SCAN+rVV10": 0.46, "optB88-vdW": 0.32, "RPBE": 0.26}}, "top_above_the_free_molecule_eV": {"covered": {"rev-vdW-DF2": -1.08, "r²SCAN+rVV10": -1.19, "optB88-vdW": -1.11, "RPBE": -0.16, "range": "1.03 eV, 116% of their mean size (0.11 eV without RPBE)", "signs": "agree"}, "clean": {"rev-vdW-DF2": -1.43, "r²SCAN+rVV10": -1.52, "optB88-vdW": -1.44, "RPBE": -0.67}}, "top_above_the_products_eV": {"covered": {"rev-vdW-DF2": 2.67, "r²SCAN+rVV10": 2.87, "optB88-vdW": 2.65, "RPBE": 2.82, "range": "0.22 eV, 8% of their mean size (0.22 eV without RPBE)"}, "clean": {"rev-vdW-DF2": 2.46, "r²SCAN+rVV10": 2.69, "optB88-vdW": 2.44, "RPBE": 2.39}}, "reaction_energy_eV": {"covered": {"rev-vdW-DF2": -2.23, "r²SCAN+rVV10": -2.38, "optB88-vdW": -2.26, "RPBE": -2.23, "range": "0.15 eV, 7% of their mean size (0.15 eV without RPBE)", "signs": "agree"}, "clean": {"rev-vdW-DF2": -2.1, "r²SCAN+rVV10": -2.23, "optB88-vdW": -2.12, "RPBE": -2.12}}, "rise_of_the_top_from_the_clean_face_eV": {"rev-vdW-DF2": 0.34, "r²SCAN+rVV10": 0.33, "optB88-vdW": 0.33, "RPBE": 0.51, "range": "0.18 eV, 48% of their mean size (0.01 eV without RPBE)", "signs": "agree"}, "rates": {"about": "By transition-state theory, at kT/h over the highest in free energy of the top and the two sides, with no tunnelling, diffusion or count of equivalent paths. Where two fragments meet, a constant is per site, and is to be multiplied by both coverages. The adsorbate's atoms vibrate harmonically on a rigid slab, with imaginary modes and those under 50 cm⁻¹ raised to that, which understates the entropy of what is loosely bound. They leave out the layer's own vibrations and the entropy of its arrangements.", "°C": [200, 300, 400], "forward": {"rev-vdW-DF2_zero_point_change_to_the_top_eV": -0.09, "rev-vdW-DF2_prefactor_over_the_top_at_300_°C_per_s": "5.3e+12", "log10_rate_constant_per_s": {"rev-vdW-DF2": [9.0, 9.7, 10.2], "r²SCAN+rVV10": [8.5, 9.3, 9.9], "optB88-vdW": [9.5, 10.1, 10.6], "RPBE": [7.4, 8.4, 9.1], "range": [2.1, 1.7, 1.5], "range_without_RPBE": [1.0, 0.8, 0.7]}}, "backward": {"rev-vdW-DF2_zero_point_change_to_the_top_eV": -0.01, "rev-vdW-DF2_prefactor_over_the_top_at_300_°C_per_s": "4.2e+12", "log10_rate_constant_per_s": {"rev-vdW-DF2": [-15.7, -10.8, -7.3], "r²SCAN+rVV10": [-17.9, -12.5, -8.8], "optB88-vdW": [-15.5, -10.6, -7.1], "RPBE": [-17.4, -12.1, -8.4], "range": [2.4, 1.9, 1.7], "range_without_RPBE": [2.4, 1.9, 1.7]}}, "from_the_gas": {"about": "Of an ideal gas that is trapped at every collision, and then either leaves or takes this step, on 15 sites a nm². It assumes a free way to where the path begins, which may be a ready hole in the layer, so the real chance may be orders of magnitude lower.", "collisions_per_site_and_s_at_10_Pa": [14000.0, 13000.0, 12000.0], "log10_chance_per_collision_if_the_way_in_is_free": {"rev-vdW-DF2": [0.0, 0.0, 0.0], "r²SCAN+rVV10": [0.0, 0.0, 0.0], "optB88-vdW": [0.0, 0.0, 0.0], "RPBE": [-2.3, -2.5, -2.6], "range": [2.3, 2.5, 2.6], "range_without_RPBE": [0.0, 0.0, 0.0]}}}, "in_rev-vdW-DF2": {"apart": {"N2H4*": "N to 1 Rh (×2)", "NH2*": "N to 2 Rh"}, "along_the_path": {"before": {"eV_against_the_top_on_the_structures_mesh": -0.25, "parting_N1–N4_Å": 1.49, "bonded": "N to 1 Rh (×2)"}, "top": {"eV_against_the_top_on_the_structures_mesh": 0.0, "parting_N1–N4_Å": 1.86, "bonded": "N to 1 Rh (×2)"}, "after": {"eV_against_the_top_on_the_structures_mesh": -2.2, "parting_N1–N4_Å": 3.04, "bonded": "N to 2 Rh (×2)"}}, "at_the_top": {"bonds_to_the_slab_Å": {"N1–Rh(s)": [2.0], "N4–Rh(s)": [2.01]}, "own_bonds_Å": {"N1–H2": 1.03, "N1–H3": 1.03, "N4–H5": 1.03, "N4–H6": 1.03}, "bader_charge_e": -0.05, "bader_charges_e": {"N1": -0.76, "H2": 0.37, "H3": 0.36, "N4": -0.75, "H5": 0.36, "H6": 0.36}, "work_function_eV": {"the_layer_alone": 4.05, "with_it": 3.61}, "wavenumbers_cm-1": "368i 110 130 205 411 429 536 556 799 853 887 896 1433 1463 3305 3312 3413 3419", "to_the_nearest_spectators_Å": ["H3–H(l) 2.22", "H5–H(l) 2.34", "H2–H(l) 3.77"], "structure_Å": "N1 0.00 0.00 1.94; H2 -0.84 -0.43 2.36; H3 0.78 -0.06 2.61; N4 -0.40 1.82 1.97; H5 -1.33 1.83 2.39; H6 0.29 2.17 2.64; Rh(s) 0.30 -0.31 -0.01; Rh(s) -0.26 2.31 0.02; H(l) 2.66 0.73 1.74; H(l) -2.23 3.96 2.08; H(l) -3.96 -2.54 2.42"}}, "notes": ["Some of the clean face's values are from a cell of another width."], "doubts": ["The barrier to getting through the layer from the gas has no estimate here, and may be what limits this step."], "run_times": ["a search for a fragment's layers with the learned potential PET-MAD (250 atoms): 10,582 s on 16 vCPUs (AMD EPYC).", "anneals by molecular dynamics, and relaxations with a learned potential, and not DFT (159 atoms): 96 s on one shared H100.", "relaxations with a learned potential, and not DFT (159 atoms): 2 s on one shared H100.", "rev-vdW-DF2 relaxation of a slab in our DFT code, 4 runs (159 atoms): 344 to 1,196 s each on 16 vCPUs (AMD EPYC).", "rev-vdW-DF2 single point on a slab in our DFT code, with a search for lower electronic states, 4 runs (159 to 165 atoms): 113 to 1,054 s each on 16 vCPUs (AMD EPYC, Intel Xeon).", "a search for a fragment's poses with the learned potential PET-MAD (126 atoms): 381 s on 16 vCPUs (AMD EPYC).", "a search for a step's saddles with the learned potential PET-MAD, 2 runs (126 to 165 atoms): 2,212 to 3,148 s each on 16 vCPUs (AMD EPYC, Intel Xeon).", "a search for a fragment's poses among spectators with the learned potential PET-MAD (165 atoms): 821 s on 16 vCPUs (AMD EPYC).", "rev-vdW-DF2 search for a saddle and its ends in our DFT code, with the learned potential PET-MAD choosing the steps (165 atoms): 3,478 s on 16 vCPUs (AMD EPYC).", "r²SCAN+rVV10 single point on a slab in our DFT code, with a search for lower electronic states, 2 runs (159 to 165 atoms): 229 to 660 s each on 16 vCPUs (AMD EPYC, Intel Xeon).", "optB88-vdW single point on a slab in our DFT code, with a search for lower electronic states, 2 runs (159 to 165 atoms): 106 to 123 s each on 16 vCPUs (AMD EPYC).", "RPBE single point on a slab in our DFT code, with a search for lower electronic states, 2 runs (159 to 165 atoms): 156 to 265 s each on 16 vCPUs (Intel Xeon).", "rev-vdW-DF2 force constants of an adsorbate by finite differences in our DFT code (165 atoms): 3,334 s on 16 vCPUs (Intel Xeon)."]}